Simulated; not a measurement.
{"formula": "Na2TlAgBr6", "space_group": "R3", "property": "refractive index and optical absorption", "method": {"name": "r²SCAN+rVV10 by independent particles, moved to HSE06's gap, without excitons, local fields, phonons or spin–orbit coupling", "program": "dft", "known_error": "In our tests on 54 crystals with direct gaps over 1.2 eV, it missed the refractive index measured below the gap by 3% on average, while Abbe numbers were about a quarter too high, and absorption near the edge was often only half the measured."}, "notes": ["If p, d or f levels of Tl form a band edge, spin–orbit coupling mixes them, which can brighten a weak or forbidden transition, though not one that parity forbids.", "The onsets share the error of HSE06's gap. In our tests on 80 compounds of Cu or Ag, HSE06 missed the measured gap by 0.35 eV on average, and was usually too narrow.", "In our tests on five halides of Tl or Pb, HSE06's gap with the coupling was 0.4 to 1.0 eV narrower than the measured one.", "The remaining notes are on the crystal's structure and ground state.", "r²SCAN+rVV10 puts Cu's and Ag's filled d levels too high, so such a compound's gap is typically 1 to 2 eV too narrow, and can close."], "structure": {"cell": {"a": 7.198, "c": 19.263}, "sites": [["Na", "3a", 0, 0, 0], ["Na", "3a", 0, 0, 0.4949], ["Tl", "3a", 0, 0, 0.6904], ["Ag", "3a", 0, 0, 0.1958], ["Br", "9b", 0.0348, 0.6841, 0.2667], ["Br", "9b", 0.04, 0.3408, 0.7681]], "relaxed_in": "r²SCAN+rVV10", "starting_structure": "a calculated one from the Alexandria database"}, "values": {"refractive_index_at_long_wavelengths": 2.25, "electronic_permittivity": 5.07, "refractive_index_at_589_nm": 3.01, "refractive_index_at_589_nm_by_polarisation": {"across c": 2.9, "along c": 3.27}, "birefringence_at_long_wavelengths": 0.06, "birefringence_at_589_nm": 0.374, "abbe_number": null, "onset_of_direct_absorption_at_1_per_μm_eV": 1.56, "onset_above_band_gap_eV": 0.22, "onset_of_direct_absorption_at_10_per_μm_eV": 2.03, "direct_absorption_at_589_nm_per_μm": 16, "efficiency_of_an_ideal_solar_cell_0.5_μm_thick_by_direct_absorption_percent": 26.9}, "ground_state": {"method": "r²SCAN+rVV10", "program": "dft", "energy_above_hull_meV_per_atom": 13, "magnetic_order": "none"}, "notes_on_the_results": {"notes": ["Every transition is moved up by 0.61 eV, which makes the least direct gap 1.35 eV, as in HSE06. That is also its band gap, to within 0.02 eV.", "The transition across r²SCAN+rVV10's least direct gap, at Γ, is forbidden or nearly so: its Kane energy 2|p|²/m is under 0.01 eV. The first transition at that point whose mean Kane energy is 1 eV or more lies 0.92 eV higher.", "The polarisations' onsets lie close together: their spread, from where one reaches 1 per μm to where all do, is 0.02 eV.", "Up to 8 eV, the mean ε₂, smoothed by 0.1 eV, has peaks of 6.4 at 2.3 eV, 2.4 at 3.2 eV, 2.5 at 5.6 eV and 3.8 at 6.5 eV.", "Light of 589 nm lies above the direct gap, so the index there is the real part of a complex one, which we haven't tested and which can change fast with the wavelength. The mean index doesn't rise from 656 nm to 486, where it is 2.81 and 1.61, so it has no Abbe number.", "Sunlight (AM1.5G) offers 35.0 mA/cm² above the band gap of 1.34 eV, of which a film 500 nm thick on a mirror, with no reflection at its front, absorbs 28.1. With only the radiative loss of a perfect absorber with that gap, a film's efficiency would be 26.9%."]}, "run_times": {"this_property": ["HSE06 single point with band energies (10 atoms, 4×4×4 k-mesh, bands at 1 k-point): 52 s on 16 vCPUs (Intel Xeon).", "r²SCAN+rVV10 single point with independent-particle optics (10 atoms, 5×5×5 k-mesh, 98 bands, k·p interpolation between the k-points): 62 s on 4 vCPUs (Intel Xeon).", "r²SCAN+rVV10 single point with independent-particle optics (10 atoms, 5×5×5 k-mesh, 1 k-point for the optics, 17 empty bands): 53 s on 4 vCPUs (Intel Xeon).", "Together these used 22 vCPU-minutes."]}}